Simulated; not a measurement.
{"material": "amorphous Zr₅₅Nb₂₅Al₂₀ oxide", "family": "optical oxide films and glasses", "design": {"base": "Zr", "second": "Nb", "second_percent": 25, "third": "Al", "third_percent": 20, "fourth": null, "fourth_percent": 0}, "nominal_atomic_percent": {"Al": 6.61, "Nb": 8.26, "O": 66.94, "Zr": 18.18}, "method": "One cell of this glass, which learned potentials quenched from the melt and DFT then relaxed. One cell's values scatter about the glass's. Springs kept the hot anions from pairing. So fast a quench leaves more disorder than a real glass has, and the composition may really crystallise or unmix. VASP then calculated the cells in r²SCAN+rVV10 at one k-point, without spin. A cell counts as relaxed if no force is over 0.15 eV/Å. A learned potential proposes how the ions follow a strain or a field, and directions in which it slides are pinned. That can leave one cell's modulus a fifth too high. The moduli are Voigt's averages, an upper bound. Neighbours are counted within 1.32 times the cation's usual distance to its three nearest anions, and their means are over the cations. The mean bond length averages each kind of bond's median. The formation energy is from the elements' crystals and molecules, whose runs had their own cutoff and k-meshes, with no correction. The electrons' responses are plain r²SCAN's. The spectrum is of independent electrons on a finer mesh, with the empty bands raised by HSE06's shift. Tauc's line is fitted where α is 30,000 to 200,000 per cm, and no gap is given where it ends well below the cells' lowest transitions. The index is at 633 nm, from ε∞ in a finite field, with that spectrum's dispersion.", "check_against_measurements": {"summary": "Against measurements on dense films and bulk glasses of oxides and oxynitrides, this method's mean error, and its root-mean-square error in a change, were: density 1% low and 5% (45 cases); Young's modulus 18% low and 21% (29 cases); index 1% high and 3% (34 cases); dielectric constant κ 3% low and 37% (76 cases); Tauc gap 13% low and 23% (31 cases, and 1 with no value). Over amorphous materials of all sorts, they were 1% high and 2% for 50 bond lengths, and 1% high and 13% for 53 coordination numbers. No formation energy or thermal conductivity was compared.", "properties": {"density": {"bar": "met", "least_change_taken_as_resolved": "12%"}, "Young's modulus": {"bar": "missed, with an error in a change of 21% (23% among films), against a bar of 11% and 64% for predicting no change", "least_change_taken_as_resolved": "26%"}, "refractive index": {"bar": "missed, with an error in a change of 4.1% among films, against a bar of 3.5% and 19% for predicting no change", "least_change_taken_as_resolved": "7%"}, "dielectric constant κ": {"bar": "missed, with an error in a change of 37% (45% among films), against a bar of 15% and 90% for predicting no change", "least_change_taken_as_resolved": "57%"}, "Tauc gap": {"bar": "missed, with an error in a change of 23%, against a bar of 9% and 39% for predicting no change", "least_change_taken_as_resolved": "26%"}, "mean bond length": {"bar": "missed, with an error in a change of 2.7% among films, against a bar of 2% and 22% for predicting no change", "least_change_taken_as_resolved": "4%"}, "mean coordination number": {"bar": "missed, with an error in a change of 13% (15% among films), against a bar of 10% and 69% for predicting no change", "least_change_taken_as_resolved": "17%"}}}, "known_limit": "In the comparison with measurements, five of nine films with much La or Zr had a calculated κ of 1.6 to 1.8 times the measured one, though two of LaLuO₃ had a third too little. So a rise in κ that comes from adding either may not be real.", "atoms_in_the_cell": {"Al": 6, "Nb": 8, "O": 65, "Zr": 18}, "density_g_per_cm3": 4.975, "youngs_modulus_gpa": 124.719, "mean_coordination": 5.969, "mean_bond_length_angstrom": 2.056, "formation_energy_ev_per_atom": -3.369, "static_dielectric_constant": 20.04, "refractive_index": 2.136, "tauc_gap_ev": 4.489, "bulk_modulus_gpa": 91.82, "shear_modulus_gpa": 48.962, "electronic_dielectric_constant": 4.388, "hse06_gap_between_levels_at_gamma_ev": 4.535, "failures": [], "structure_from_the_learned_potential": {"cubic_cell_side_angstrom": 10.632, "positions_angstrom": {"Al": [[5.211, 5.954, 7.419], [1.833, 6.269, 2.02], [9.996, 1.211, 1.54], [0.658, 1.364, 4.431], [7.497, 6.675, 9.534], [2.246, 7.108, 6.483]], "Nb": [[2.143, 9.67, 2.177], [7.625, 2.311, 5.993], [5.374, 6.327, 1.41], [2.314, 0.069, 7.024], [9.04, 4.087, 8.144], [5.259, 3.371, 9.885], [10.252, 3.971, 3.553], [4.627, 1.988, 5.212]], "O": [[5.758, 1.585, 1.046], [6.304, 3.188, 4.814], [9.505, 5.307, 4.722], [1.708, 5.647, 0.372], [0.428, 7.303, 5.969], [0.975, 3.12, 4.775], [3.436, 2.615, 10.458], [8.893, 6.086, 8.598], [5.368, 9.946, 10.444], [8.506, 1.987, 0.987], [0.656, 1.562, 0.349], [3.353, 7.299, 4.937], [7.196, 3.291, 9.819], [1.423, 6.904, 8.234], [4.012, 10.061, 8.223], [7.553, 8.323, 10.019], [1.369, 7.956, 2.46], [1.585, 0.198, 3.494], [10.204, 1.853, 3.142], [3.188, 2.238, 6.64], [2.563, 5.245, 6.042], [9.214, 0.315, 9.687], [5.823, 8.832, 6.416], [10.344, 3.989, 1.591], [8.909, 2.982, 4.902], [3.766, 6.916, 7.638], [2.213, 3.319, 1.941], [6.12, 9.526, 3.951], [7.554, 4.256, 6.85], [5.857, 5.604, 3.264], [3.514, 0.558, 1.493], [5.523, 5.602, 5.759], [9.823, 3.868, 9.865], [4.73, 4.642, 8.59], [8.744, 2.156, 7.694], [2.268, 9.568, 0.194], [5.874, 1.455, 6.462], [5.86, 8.012, 1.73], [3.558, 6.109, 2.415], [8.216, 0.45, 5.788], [8.65, 8.731, 7.067], [0.31, 9.708, 7.935], [1.969, 0.792, 8.81], [10.465, 4.267, 7.108], [5.101, 4.113, 1.046], [9.438, 9.116, 4.2], [0.832, 5.565, 3.303], [10.393, 10.092, 1.393], [7.511, 10.217, 1.365], [7.904, 7.085, 4.772], [3.614, 0.23, 5.46], [0.791, 0.876, 6.126], [4.938, 1.209, 3.499], [8.227, 4.287, 2.853], [3.805, 3.45, 4.104], [4.308, 6.633, 10.525], [9.23, 7.191, 2.126], [3.789, 9.167, 2.954], [5.348, 1.661, 9.126], [7.128, 10.514, 8.426], [6.307, 6.94, 8.311], [10.247, 8.334, 9.98], [7.122, 5.732, 0.356], [1.97, 4.103, 8.801], [2.441, 8.961, 6.455]], "Zr": [[2.826, 5.923, 9.266], [1.759, 3.641, 6.71], [10.057, 7.225, 4.035], [5.521, 10.21, 2.048], [8.88, 8.671, 0.926], [10.22, 7.649, 7.914], [7.185, 0.885, 10.331], [7.702, 9.05, 5.158], [7.371, 5.091, 4.645], [4.048, 5.483, 4.335], [0.538, 10.247, 9.965], [4.025, 2.558, 2.059], [4.357, 9.038, 5.04], [5.817, 9.029, 8.514], [3.74, 0.546, 9.991], [1.29, 3.486, 0.17], [8.402, 3.996, 0.877], [9.064, 0.029, 7.644]]}}, "structure_relaxed_by_dft": {"cubic_cell_side_angstrom": 10.619, "positions_angstrom": {"Al": [[5.201, 5.949, 7.405], [1.833, 6.265, 2.024], [9.975, 1.202, 1.549], [0.658, 1.37, 4.433], [7.487, 6.669, 9.523], [2.238, 7.086, 6.476]], "Nb": [[2.126, 9.669, 2.172], [7.613, 2.317, 5.986], [5.374, 6.324, 1.409], [2.313, 0.051, 7.027], [9.021, 4.079, 8.143], [5.256, 3.37, 9.874], [10.254, 3.969, 3.552], [4.626, 1.975, 5.202]], "O": [[5.734, 1.603, 1.02], [6.285, 3.188, 4.821], [9.49, 5.294, 4.714], [1.717, 5.636, 0.38], [0.423, 7.29, 5.961], [0.987, 3.122, 4.762], [3.433, 2.628, 10.439], [8.878, 6.074, 8.597], [5.364, 9.934, 10.423], [8.494, 1.98, 0.989], [0.647, 1.562, 0.362], [3.322, 7.28, 4.925], [7.194, 3.291, 9.791], [1.419, 6.886, 8.22], [3.989, 10.052, 8.21], [7.55, 8.317, 10.004], [1.359, 7.949, 2.455], [1.585, 0.205, 3.501], [10.195, 1.857, 3.14], [3.223, 2.24, 6.644], [2.558, 5.223, 6.048], [9.207, 0.313, 9.68], [5.803, 8.828, 6.407], [10.332, 4.006, 1.593], [8.906, 2.963, 4.901], [3.766, 6.924, 7.625], [2.208, 3.316, 1.948], [6.113, 9.504, 3.943], [7.535, 4.257, 6.84], [5.847, 5.606, 3.251], [3.495, 0.561, 1.489], [5.505, 5.602, 5.744], [9.824, 3.853, 9.85], [4.719, 4.643, 8.574], [8.714, 2.152, 7.702], [2.266, 9.551, 0.189], [5.887, 1.39, 6.419], [5.861, 8.016, 1.73], [3.56, 6.109, 2.407], [8.235, 0.453, 5.773], [8.64, 8.719, 7.069], [0.325, 9.702, 7.92], [1.963, 0.815, 8.804], [10.448, 4.24, 7.103], [5.1, 4.118, 1.046], [9.425, 9.115, 4.172], [0.862, 5.558, 3.323], [10.392, 10.075, 1.401], [7.503, 10.21, 1.36], [7.895, 7.085, 4.772], [3.587, 0.223, 5.453], [0.795, 0.911, 6.137], [4.932, 1.188, 3.491], [8.204, 4.261, 2.853], [3.808, 3.434, 4.092], [4.316, 6.643, 10.501], [9.231, 7.158, 2.113], [3.773, 9.149, 2.946], [5.342, 1.663, 9.105], [7.118, 10.501, 8.407], [6.299, 6.926, 8.302], [10.239, 8.325, 9.971], [7.11, 5.725, 0.356], [1.964, 4.1, 8.791], [2.424, 8.936, 6.445]], "Zr": [[2.827, 5.925, 9.257], [1.759, 3.611, 6.715], [10.047, 7.219, 4.034], [5.518, 10.188, 2.04], [8.873, 8.654, 0.931], [10.206, 7.639, 7.912], [7.177, 0.883, 10.305], [7.691, 9.051, 5.155], [7.357, 5.096, 4.629], [4.025, 5.47, 4.33], [0.543, 10.247, 9.95], [4.02, 2.56, 2.062], [4.337, 9.019, 5.024], [5.806, 9.009, 8.5], [3.737, 0.559, 9.98], [1.289, 3.483, 0.165], [8.393, 3.987, 0.885], [9.058, 0.036, 7.631]]}}, "run_times": ["melt and quench on the learned potential PET-MAD-S 1.6 (with VASP's single points, to correct its pressure), 6 runs (97 to 103 atoms): 2,845 to 6,579 s each on 4 vCPUs (AMD EPYC, Intel Xeon).", "r²SCAN+rVV10 relaxation in VASP, 6 runs (97 to 103 atoms): 214 to 825 s each on 16 vCPUs (AMD EPYC, Intel Xeon).", "r²SCAN response to a field in VASP, 4 runs (97 to 103 atoms): 1,062 to 1,301 s each on 16 vCPUs (Intel Xeon).", "r²SCAN+rVV10 force constants in VASP, 4 runs (97 to 103 atoms): 393 to 776 s each on 16 vCPUs (AMD EPYC, Intel Xeon).", "r²SCAN+rVV10 elastic constants in VASP, 6 runs (97 to 103 atoms): 702 to 1,089 s each on 16 vCPUs (AMD EPYC, Intel Xeon).", "HSE06 levels in VASP, 4 runs (97 to 103 atoms): 171 to 319 s each on 16 vCPUs (AMD EPYC, Intel Xeon).", "r²SCAN optical spectrum in VASP, 4 runs (97 to 103 atoms): 527 to 1,328 s each on 16 vCPUs (AMD EPYC, Intel Xeon)."]}